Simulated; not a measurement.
{"formula": "TlIn2PuI6", "space_group": "R3", "property": "effective masses", "method": {"name": "r²SCAN+rVV10 without spin–orbit coupling or phonons, as the bare bands' conductivity masses, averaged over each edge's carriers at 300 K", "program": "The DFT code and BoltzTraP2 26.3.1", "known_error": "We have no test on magnets or on bands as narrow as its electrons', whose masses depend strongly on the functional, and whose real carriers often hop as small polarons."}, "notes": ["A carrier's mass is the harmonic mean over directions.", "The distance to the next band is the least at one k-point, among the states within 0.1 eV of the edge.", "The masses are averaged over magnetic domains.", "A density-of-states mass is that of one band with both spins which would hold as many carriers.", "The moments are held in their order, which a real crystal may have lost at 300 K. Another order, even of nearly the same energy, can halve or double a heavy mass.", "In reality an actinide's 5f bands are much changed by spin–orbit coupling and by correlation, which are left out, so the figures for any edge that is made of them are only a rough guide.", "Coordinates of k are in the reciprocal axes of the conventional cell.", "The remaining notes are on the crystal's structure and ground state.", "A partly filled 5f shell has several states in r²SCAN, and a calculation can end in one that is up to 0.1 eV per atom above the lowest, with another gap and another ranking of the magnetic orders.", "r²SCAN puts the filled 5f levels of plutonium too high and the empty ones too low, so the real gap may be much wider than r²SCAN's, as it was by 1.5 to 2 eV in our tests of three dioxides.", "r²SCAN+rVV10 can choose the wrong magnetic order, or give one to a crystal that really has none."], "caution": "Some of these results are doubtful; see the notes after them.", "values": {"electron_mass_mₑ": 30, "electron_masses_by_direction_mₑ": {"in the ab plane": 32, "along c": 26}, "electron_density_of_states_mass_mₑ": 12, "effective_density_of_conduction_states_at_300_K_per_cm3": 9.9e+20, "conduction_bottom_at": "zone-boundary point k = (0, 0.5, 1)", "distance_to_the_next_conduction_band_of_its_spin_eV": 0.0, "distance_to_the_conduction_bottom_of_the_other_spin_eV": 1.7, "hole_mass_mₑ": 1.5, "hole_masses_by_direction_mₑ": {"in the ab plane": 1.1, "along c": 4.8}, "hole_density_of_states_mass_mₑ": 1.1, "effective_density_of_valence_states_at_300_K_per_cm3": 2.9e+19, "valence_top_at": "Γ", "distance_to_the_next_valence_band_of_its_spin_eV": 0.09, "distance_to_the_valence_top_of_the_other_spin_eV": 0.14}, "structure": {"cell": {"a": 8.614, "c": 21.088}, "sites": [["Tl", "3a", 0, 0, 0], ["In", "3a", 0, 0, 0.2023], ["In", "3a", 0, 0, 0.7225], ["Pu", "3a", 0, 0, 0.5152], ["I", "9b", -0.0079, 0.7139, 0.6074], ["I", "9b", 0.0603, 0.344, 0.1024]], "relaxed_in": "r²SCAN+rVV10", "starting_structure": "a calculated one from the Alexandria database"}, "ground_state": {"method": "r²SCAN+rVV10", "program": "dft", "energy_above_hull_meV_per_atom": 55, "magnetic_order": "ferromagnetic", "kind_of_order_is_decided_in_this_method": false}, "notes_on_the_results": {"notes": ["The gap of these bands, 0.82 eV, is well under HSE06's, 1.99, so their edges may be other states than the real ones, or have other shapes.", "The remaining notes are on the crystal's structure and ground state.", "The ground state's moments on plutonium are the spins alone, without the orbital moments that spin–orbit coupling brings. The real moments on plutonium, and their order, may be quite different, or they may vanish.", "The magnetic order is undecided, since the lowest states are too close to rank with confidence.", "The gap depends on the order: in r²SCAN+rVV10 and on the same k-points, another state, with opposed spins and no net moment, has a gap that is 0.08 eV wider.", "A distortion to a lower symmetry strains the crystal by up to 0.3% and shifts atoms by up to 0.03 Å, which is averaged out in the structure that is given."]}, "run_times": {"this_property": ["r²SCAN+rVV10 single point with band energies, 5 runs (10 atoms, 108 k-points, spin-polarised): from 11 min (bands at 260 k-points) to 24 min (bands at 304 k-points) on 16 vCPUs (Intel Xeon), summing to 80 min.", "BoltzTraP2, band interpolation and Boltzmann transport (10 atoms, 8 bands, 587 irreducible k-points): 9 s on 4 vCPUs (AMD EPYC).", "Together these used 21 vCPU-hours."]}}